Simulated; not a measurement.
{"formula": "Sc2Ir3Al", "space_group": "Cmmm", "property": "Mössbauer parameters", "of": {"nucleus": "193Ir"}, "method": {"name": "r²SCAN", "program": "dft", "known_error": "These runs use's own PAW data, which differ from the ground state's."}, "notes": ["Spin–orbit coupling is left out, which can move the gradients at and beside Ir. In our tests it moved some heavy elements' by next to nothing, and Bi's in Bi₂Se₃ by over half."], "values": {"sites": {"Ir1": {"isomer_shift_mm_per_s": 0.04, "quadrupole_splitting_mm_per_s": -1.58, "Vzz_1e21_V_per_m2": -10.2, "asymmetry": 0.16, "Vzz_axis": "along a"}, "Ir2": {"isomer_shift_mm_per_s": 0.59, "quadrupole_splitting_mm_per_s": -0.87, "Vzz_1e21_V_per_m2": -5.27, "asymmetry": 0.66, "Vzz_axis": "along b"}}, "mean_isomer_shift_mm_per_s": 0.41}, "structure": {"cell": {"a": 4.428, "b": 13.272, "c": 3.159}, "sites": [["Sc", "4i", 0, 0.3357, 0], ["Ir", "2c", 0.5, 0, 0.5], ["Ir", "4j", 0, 0.1609, 0.5], ["Al", "2a", 0, 0, 0]], "relaxed_in": "r²SCAN", "starting_structure": "a calculated one from the Alexandria database"}, "ground_state": {"method": "r²SCAN", "program": "dft", "energy_above_hull_meV_per_atom": 29, "magnetic_order": "none"}, "notes_on_the_results": {"notes": ["The parameters are for atoms at rest. Velocities are for the γ ray of 73 keV. The splitting has the sign of eQVzz, for the ground level's tabulated quadrupole moment Q of +751 mb (Stone, IAEA, INDC(NDS)-0833, 2021). A site's number counts its element's sites in the structure's order.", "By Löwdin's projections in the DFT code, Ir1's d orbitals hold 8.13 electrons, and dxy + dx²−y² − (dxz + dyz)/2 − dz² is +0.01, with z along the axis of Vzz; Ir2's d orbitals hold 8.11 electrons, and dxy + dx²−y² − (dxz + dyz)/2 − dz² is 0.00, with z along the axis of Vzz. These counts move charge from anions to cations, so they compare only between sites with like neighbours, and to about 0.03 electron. A positive imbalance makes Vzz more positive, but uneven p orbitals, which aren't counted, often outweigh it.", "The isomer shift is against Ir metal, from the density at the nucleus by a straight line that is fitted to the measured shifts of 7 sites. So few sites make the known error itself unsure, and five of them are complex ions, which we calculated in salts of our own choice."]}, "run_times": {"this_property": ["r²SCAN single point with electric field gradients (6 atoms, 4,160 k-points): 90 s on 4 vCPUs (Intel Xeon).", "r²SCAN single point with electric field gradients on a coarser k-mesh as a check (6 atoms, 1,950 k-points): 38 s on 4 vCPUs (Intel Xeon).", "r²SCAN single point (6 atoms, 972 k-points): 22 s on 4 vCPUs (AMD EPYC).", "Together these used 10 vCPU-minutes."]}}